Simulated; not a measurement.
{"formula": "MnScO3", "space_group": "P6_3cm", "property": "band gap", "method": {"name": "HSE06, without phonons or spin–orbit coupling", "program": "dft", "known_error": "In our tests on 44 magnetic insulators of 3d metals, HSE06 missed the measured gap, mostly an edge of absorption, by 0.7 eV on average, and was usually too wide."}, "notes": ["Excitations within a partly filled d shell can absorb light far below this gap.", "The remaining notes are on the crystal's structure and ground state.", "r²SCAN+U can choose the wrong magnetic order, or give one to a crystal that really has none."], "structure": {"cell": {"a": 5.838, "c": 11.18}, "sites": [["Mn", "6c", 0.3331, 0, 0], ["Sc", "2a", 0, 0, 0.2247], ["Sc", "4b", "1/3", "2/3", 0.2703], ["O", "2a", 0, 0, 0.0319], ["O", "4b", "1/3", "2/3", 0.4736], ["O", "6c", 0.3017, 0, 0.832], ["O", "6c", 0.366, 0, 0.1671]], "relaxed_in": "r²SCAN+U (U = 1.7 eV on Mn)", "starting_structure": "a calculated one from the Materials Project"}, "values": {"band_gap_eV": 2.72, "gap_type": "direct", "valence_top_at": "Γ", "conduction_bottom_at": "Γ", "least_direct_gap_eV": 2.72, "sizes_of_the_largest_moments_within_atomic_spheres_μB": {"Mn": 3.24}}, "measured": ["Measured: ordered moment 4 μB (hexagonal YMnO3 type, for Mn, approximate, neutron diffraction)."], "ground_state": {"method": "r²SCAN+U", "program": "dft", "energy_above_hull_meV_per_atom": 0, "band_gap_eV": 1.36, "magnetic_order": "ferrimagnetic"}, "notes_on_the_results": {"notes": ["Both edges belong to the majority spin."]}, "run_times": {"this_property": ["HSE06 single point (30 atoms, 24 k-points, spin-polarised): 66 s on 16 vCPUs (AMD EPYC)."]}}